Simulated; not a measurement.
{"formula": "LaNi2In3", "space_group": "P6/mmm", "property": "electric field gradients and quadrupole couplings", "method": {"name": "r²SCAN", "program": "our DFT code", "known_error": "In our tests on 74 crystals, 83 quadrupole couplings of various elements lay typically 10% from the measured ones, and within 25% four times in five, though small ones can be far off."}, "notes": ["The gradients are for atoms at rest. Vzz is the tensor's principal value of largest size. A coupling is the size of eQVzz/h, for the isotope's tabulated quadrupole moment Q (Stone, IAEA, INDC(NDS)-0833, 2021). A site's number counts its element's sites in the structure's order.", "Spin–orbit coupling is left out, which can move the gradients at and beside In. In our tests it moved some heavy elements' by next to nothing, and Bi's in Bi₂Se₃ by over half.", "The gradient at Ni is less sure than the known error says. In our repeats of gradients over 0.3 × 10²¹ V/m² that passed our other checks, our DFT code's and VASP's sizes differed by over a quarter at 17 of 48 sites of Ni and 12 of 44 of Ir, against 4% of all others."], "caution": "Some of these results are doubtful; see the notes after them.", "values": {"sites": {"La1": {"Vzz_1e21_V_per_m2": 13.2, "asymmetry": 0.0, "isotope": "139La", "quadrupole_coupling_size_MHz": 65.8, "highest_NQR_line_MHz": 14.1}, "La2": {"Vzz_1e21_V_per_m2": -5.41, "asymmetry": 0.0, "isotope": "139La", "quadrupole_coupling_size_MHz": 27.0, "highest_NQR_line_MHz": 5.78}, "Ni": {"Vzz_1e21_V_per_m2": -2.27, "asymmetry": 0.54, "isotope": "61Ni", "quadrupole_coupling_size_MHz": 8.91, "highest_NQR_line_MHz": 4.66}, "In1": {"Vzz_1e21_V_per_m2": 10.4, "asymmetry": 0.92, "Vzz_axis": "along c", "isotope": "115In", "quadrupole_coupling_size_MHz": 194, "highest_NQR_line_MHz": 30.0}, "In2": {"Vzz_1e21_V_per_m2": 10.7, "asymmetry": 0.61, "Vzz_axis": "at right angles to c", "isotope": "115In", "quadrupole_coupling_size_MHz": 200, "highest_NQR_line_MHz": 32.3}}}, "structure": {"cell": {"a": 9.787, "c": 4.393}, "sites": [["La", "1a", 0, 0, 0], ["La", "2d", "1/3", "2/3", 0.5], ["Ni", "6l", 0.1819, 0.3638, 0], ["In", "3f", 0.5, 0, 0], ["In", "6k", 0.2923, 0, 0.5]], "relaxed_in": "r²SCAN", "starting_structure": "a guess, made by putting other elements into a known structure and scaling its cell"}, "ground_state": {"method": "r²SCAN", "program": "our DFT code", "energy_above_hull_meV_per_atom": 49, "magnetic_order": "none"}, "notes_on_the_results": {"notes": ["By Löwdin's projections, In1's p orbital along the axis of Vzz holds 0.68 electrons, and the two across it 0.86 each on average; In2's p orbital along the axis of Vzz holds 0.72 electrons, and the two across it 0.83 each on average. These counts move charge from anions to cations, so they compare only between sites with like neighbours, and to about 0.03 electron. In our tests an imbalance of under 0.2 electron followed the gradient poorly.", "At La1, La2 and Ni, a coarser mesh of k-points may change the gradient by up to a quarter, or by 0.04 × 10²¹ V/m² where it is small.", "Where the asymmetry is near 1, Vzz's sign and axis say little."]}, "run_times": {"this_property": ["Our DFT code, r²SCAN single point with electric field gradients (18 atoms, 735 k-points): 33 s on 16 vCPUs (Intel Xeon).", "Our DFT code, r²SCAN single point with electric field gradients (18 atoms, 275 k-points): 59 s on 4 vCPUs (Intel Xeon).", "Our DFT code, r²SCAN single point (18 atoms, 275 k-points): 94 s on 4 vCPUs (Intel Xeon).", "Together these used 19 vCPU-minutes."]}}